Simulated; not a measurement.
{"formula": "RbKGa3", "space_group": "I4/mmm", "property": "relaxed structure and formation energy", "method": {"name": "r²SCAN", "program": "dft", "known_error": "On alloys and other crystals with few anions or none in our tests, it missed measured formation enthalpies by 0.05 eV per atom and volumes by 1.5% on average. Its competing phases and elements may have used any of our builds. Put on one zero, their energies agreed within 0.13 meV per atom in nine of ten, but about one magnetic run in fifty ended in another state."}, "notes": ["A learned potential took the relaxation's first steps, and DFT finished it. No distortion of lower symmetry was looked for, except any that an order of spins or orbitals brings, so the crystal may be unstable against one.", "The hull is built from a list of measured and predicted phases of these elements, in the same method. Most of those were relaxed by a learned potential and then loosely by DFT, which in a few left the potential's cell as it was.", "A label such as Ga1 counts that element's sites, in the structure's order.", "The formation energy is relative to bcc Rb, bcc K and α-Ga.", "Our list of phases has no other structure of this formula, so none was compared."], "caution": "Some of these results are doubtful; see the notes after them.", "structure": {"cell": {"a": 6.142, "c": 15.095}, "sites": [["Rb", "4d", 0, 0.5, 0.25], ["K", "4e", 0, 0, 0.3926], ["Ga", "4e", 0, 0, 0.1344], ["Ga", "8i", 0.294, 0, 0]], "relaxed_in": "r²SCAN", "before_relaxation": {"source": "a calculated one from the Open Quantum Materials Database", "space_group": "I4/mmm", "cell": {"a": 6.209, "c": 15.001}, "sites": [["Rb", "4d", 0, 0.5, 0.25], ["K", "4e", 0, 0, 0.3912], ["Ga", "4e", 0, 0, 0.1377], ["Ga", "8i", 0.2947, 0, 0]]}}, "values": {"formation_energy_eV_per_atom": -0.215, "energy_above_hull_meV_per_atom": 6, "cohesive_energy_eV_per_atom": 2.24, "band_gap_eV": 0.43, "gap_is_direct": false, "least_direct_gap_eV": 0.49, "density_g_per_cm3": 3.89, "volume_Å3_per_atom": 28.47, "magnetic_order": "none", "dimensions_of_bonding": 3, "is_polar": false, "nearest_neighbours_Å": {"Ga–Ga": 2.53, "K–K": 3.24, "Rb–Ga": 3.53}, "neighbours": {"Rb": "8 Ga (4 at 3.53 and 4 at 3.98 Å) and 4 K at 3.75 Å", "K": "1 K at 3.24 Å, 9 Ga (8 at 3.70 and 1 at 3.90 Å) and 4 Rb at 3.75 Å", "Ga1": "4 Ga at 2.72 Å, 4 Rb at 3.53 Å and 1 K at 3.90 Å", "Ga2": "5 Ga (1 at 2.53, 2 at 2.55 and 2 at 2.72 Å), 4 K at 3.70 Å and 2 Rb at 3.98 Å [1 more Ga at 3.61 Å]"}, "lowest_mixture_of_other_formulas": [{"formula": "K2Ga3", "space_group": "I4/mmm", "share_of_atoms": 0.5, "formation_energy_eV_per_atom": -0.231, "structure_is_from": "the Materials Project"}, {"formula": "Rb2Ga3", "space_group": "I4/mmm", "share_of_atoms": 0.5, "formation_energy_eV_per_atom": -0.209, "structure_is_by_analogy": true}], "energy_above_that_mixture_meV_per_atom": 6}, "notes_on_the_results": {"notes": ["With a gap as narrow as this crystal's, r²SCAN can put the wrong valley lowest, as it does in Ge.", "No moments survive from a start with parallel spins.", "The band gap is indirect, from the zone-boundary point k = (0.5, 0.5, 0.5) to Γ. The least direct gap lies at a point near k = (0.53, 0.47, 0). Here k is in the reciprocal axes of the conventional cell.", "In r²SCAN, a gap as narrow as this crystal's is often half the real one, or less."]}, "run_times": {"relaxation_and_ground_state": ["The learned potential PET-MAD, first guess at the structure, which DFT may not use (10 atoms): 8 s on 4 vCPUs (AMD EPYC).", "r²SCAN single point, 2 runs (10 atoms): 14 s (32 k-points, spin-polarised) and 15 s (147 k-points) on 4 vCPUs (Intel Xeon).", "r²SCAN relaxation (10 atoms, 75 k-points, 6 steps): 22 s on 4 vCPUs (Intel Xeon).", "r²SCAN single point with band energies, 5 runs (10 atoms, 75 k-points): from 12 s (bands at 20 k-points) to 24 s (bands at 62 k-points) on 4 vCPUs (Intel Xeon), summing to 81 s.", "Together these used 9.3 vCPU-minutes."]}}